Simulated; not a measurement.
{"formula": "Ti2PtZn2", "space_group": "I4/mmm", "property": "optical response and colour of a metal", "method": {"name": "r²SCAN", "program": "dft", "known_error": "In our tests on 21 metals, its reflectance near 633 nm missed the measured one by 4 percentage points in the median, but by 19 to 28 in copper, TiN and AuAl₂, and in an earlier test by 38 in VN."}, "notes": ["The spectrum is that of independent particles, without local fields or spin–orbit coupling. The free electrons' damping isn't calculated, but taken as 0.1 eV. The transitions between bands are smeared by 0.1 eV, and their lifetimes, which would smooth peaks and dips, are left out.", "A reflectance is a flat surface's at normal incidence, and the colour is that of its mirror reflection in daylight. They and ε are means over polarisations. The film is free-standing and has that mean ε, and the sunlight is AM1.5G. The sphere is far smaller than the wavelength, and a value for a range is a mean over photon energy. The dip is the lowest clear local minimum from 390 to 750 nm, and its place is only rough.", "These are the figures of the magnetic order that is given, and can change much with that order. The plasma energy and colour can be far off if the moments are false.", "The lowest plasmon is taken as the first energy at which ε₁ rises through zero with an ε₂ under 2, or under 5 if that zero is sharp. The strongest peak of energy loss can lie far higher. Over 8 eV ε₁ often grazes zero, so the plasmon can be many eV wide, and another zero could have counted. Its energy hasn't been tested against measurement.", "The remaining notes are on the crystal's structure and ground state.", "r²SCAN can give a metal moments that are too large, or that the real one lacks, and can choose the wrong order."], "values": {"unscreened_plasma_energy_of_free_electrons_eV": 4.72, "least_unscreened_plasma_energy_over_polarisations_eV": 4.65, "polarisation_of_plasmon_and_onset": "none, as they are those of the mean ε", "lowest_plasmon_eV": 13.29, "interband_onset_eV": null, "reflectance_percent": {"450 nm": 46, "550 nm": 52, "633 nm": 53, "650 nm": 54}, "permittivity_at_633_nm": {"ε1": 1.3, "ε2": 21}, "dip_in_reflectance": {"wavelength_nm": 460, "reflectance_percent": 45}, "interband_ε2": {"0.5 eV": 40, "0.75 eV": 37, "1 eV": 37, "1.25 eV": 28, "1.5 eV": 21, "2 eV": 20, "3 eV": 18, "5 eV": 10}, "colour_CIELAB": {"L*": 77, "a*": 1, "b*": 5, "C*": 5}, "sunlight_absorbed_by_an_opaque_piece_percent": 43, "daylight_through_a_10_nm_film_percent": 24, "width_of_hyperbolic_range_eV": 0.0, "absorption_of_a_small_sphere_in_water_um2_per_um3": {"400 to 700 nm": 13, "700 to 1350 nm": 5.6}, "mean_interband_ε2_from_800_to_2500_nm": 33}, "structure": {"cell": {"a": 2.823, "c": 18.954}, "sites": [["Ti", "4e", 0, 0, 0.3988], ["Pt", "2a", 0, 0, 0], ["Zn", "4e", 0, 0, 0.2042]], "relaxed_in": "r²SCAN", "starting_structure": "a calculated one from the Alexandria database"}, "ground_state": {"method": "r²SCAN", "program": "dft", "energy_above_hull_meV_per_atom": 73, "magnetic_order": "antiferromagnetic"}, "notes_on_the_results": {"notes": ["The free electrons' plasma energy is 4.72 eV (4.7 across c and 4.9 along c). The mean ε₁ first rises through zero at 1.57 eV, but with an ε₂ of 21 that is too damped to count as a plasmon. The lowest zero that is sharp, or has little loss, is the plasmon at 13.29 eV.", "The mean ε₂ of the transitions between bands is already over 1 at 0.3 eV, the lowest energy that is looked at, so no onset is given. A clear window, in which it stays under 1 just above the plasmon, is looked for only where the plasmon lies under 5 eV.", "At 633 nm, by axis, ε is 2.1 + 22i across c and −0.49 + 18i along c.", "The absorption of a small sphere of it in water has no strong, clear peak between 0.5 and 5 eV, but rises to 55 μm² per μm³ by 5 eV. The sphere's plasmon needs ε₁ near −3.5 and a small ε₂.", "From 3.09 eV to 4.04 eV, ε₁ is negative for one polarisation and positive for another, and that is the widest of several such stretches. But to count as hyperbolic it has to be larger in size than ε₂ in both, and no such range is 0.05 eV wide. Within that stretch it comes nearest at 3.58 eV, where ε is −3.1 + 16i across c and 3.0 + 16i along c."]}, "run_times": {"this_property": ["r²SCAN single point with independent-particle optics (5 atoms, 1,152 k-points, 73 bands, k·p interpolation between the k-points, spin-polarised): 3.0 min on 4 vCPUs (AMD EPYC)."]}}